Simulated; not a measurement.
{"formula": "CsLuF4", "space_group": "Cmcm", "property": "Bader charges", "method": {"name": "r²SCAN, with Bader's analysis of the density", "program": "our DFT code", "known_error": "In our tests on over 100 crystals, our DFT code's and VASP's mean charges of an element differed by 0.01 e in the median, and by about 0.3 e at most, in perchlorates, where our DFT code's match a calculation with all the electrons."}, "notes": ["A Bader charge is not an oxidation state: in a salt it's usually smaller, and in an alloy it also counts how the atoms share the space.", "Our own script averages the atoms' charges, and gives any maximum of the density on a bond between two like atoms of a non-metal or metalloid to those atoms.", "The remaining notes are on the crystal's structure and ground state.", "r²SCAN puts Lu's filled 4f levels above fluorine's 2p band, so a fluoride's gap can be too narrow in r²SCAN. In our tests two Lu fluorides' gaps lay 1.2 to 1.3 eV under those with Y in place of Lu, against 0.2 to 0.3 in HSE06.", "The gap of a halide in r²SCAN is typically 25 to 35% too narrow, by our tests."], "structure": {"cell": {"a": 4.315, "b": 14.035, "c": 8.429}, "sites": [["Cs", "4c", 0, 0.268, 0.25], ["Lu", "4a", 0, 0, 0], ["F", "4b", 0, 0.5, 0], ["F", "4c", 0, 0.0329, 0.25], ["F", "8f", 0, 0.1466, 0.5482]], "relaxed_in": "r²SCAN", "starting_structure": "a calculated one, made by putting other elements into a structure from the Materials Project or the Crystallography Open Database and relaxing it with the learned potential PET-OMat"}, "values": {"mean_charges_e": {"Cs": 0.93, "Lu": 2.36, "F": -0.82}, "mean_basin_volumes_Å3": {"Cs": 36.6, "Lu": 11.9, "F": 17.9}}, "ground_state": {"method": "r²SCAN", "program": "our DFT code", "energy_above_hull_meV_per_atom": 35, "magnetic_order": "none"}, "notes_on_the_results": {"notes": ["The basins leave out 6% of the cell, where the density is under 0.001 electrons per bohr³."]}, "run_times": {"this_property": ["Our DFT code, r²SCAN single point with Bader charges (12 atoms, 144 k-points): 27 s on 4 vCPUs (Intel Xeon)."]}}